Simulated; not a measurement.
{"formula": "Sn2IF3", "space_group": "C222_1", "property": "Bader charges", "method": {"name": "r²SCAN, with Bader's analysis of the density", "program": "our DFT code", "known_error": "In our tests on over 100 crystals, our DFT code's and VASP's mean charges of an element differed by 0.01 e in the median, and by about 0.3 e at most, in perchlorates, where our DFT code's match a calculation with all the electrons."}, "notes": ["A Bader charge is not an oxidation state: in a salt it's usually smaller, and in an alloy it also counts how the atoms share the space.", "Our own script averages the atoms' charges, and gives any maximum of the density on a bond between two like atoms of a non-metal or metalloid to those atoms.", "The values leave out spin–orbit coupling.", "The remaining notes are on the crystal's structure and ground state.", "The gap of a halide in r²SCAN is typically 25 to 35% too narrow, by our tests.", "With spin–orbit coupling a gap in r²SCAN is usually too narrow, so it needn't be nearer the real one than the gap without."], "values": {"mean_charges_e": {"Sn": 1.5, "I": -0.63, "F": -0.79}, "mean_basin_volumes_Å3": {"Sn": 23.7, "I": 47.1, "F": 14.9}}, "structure": {"cell": {"a": 4.418, "b": 14.121, "c": 9.008}, "sites": [["Sn", "8c", 0.0528, 0.141, 0.0382], ["I", "4b", 0, 0.4989, 0.25], ["F", "4b", 0, 0.2068, 0.25], ["F", "8c", -0.0079, 0.2884, 0.9591]], "relaxed_in": "r²SCAN", "starting_structure": "a calculated one from the Materials Project"}, "ground_state": {"method": "r²SCAN", "program": "our DFT code", "energy_above_hull_meV_per_atom": 0, "magnetic_order": "none"}, "run_times": {"this_property": ["Our DFT code, r²SCAN single point with Bader charges (12 atoms, 144 k-points): 26 s on 4 vCPUs (AMD EPYC)."]}}